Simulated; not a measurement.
{"formula": "Ba8In2Si", "space_group": "C2/m", "property": "orbital make-up of the electronic states", "method": {"name": "r²SCAN, with Löwdin's projections of the states", "program": "our DFT code", "known_error": "In our tests on 61 crystals, our DFT code and VASP agreed within 0.05 eV on a centre and 1 point on a share nine times in ten, but another choice of orbitals often changes a share by 10 to 60% of itself, and typically moves a centre by 0.1 eV, or by 0.3 for an early metal's d and 0.7 for a metal's p."}, "notes": ["Our DFT code projects the states on free atoms' orbitals, made orthogonal by Löwdin's method, and our own script averages over energy, so counts and shares are approximate.", "A shell's centre is the mean energy of the middle 80% of its filled states, over all its element's atoms, and its marks are the means around their 10% and 90% points. Its count includes its share of the bonds, so a formally empty shell has one too.", "Energies are from the Fermi level, and states are counted down to −17 eV. A shell may have gaps between its marks, so its centre is a mean and needn't be a level. Weight in a distant band can pull a mark far out, and the centre too.", "Densities of states are of both spins, and are converged to about 5%, except beside narrow peaks and in dips. Those at the Fermi level are averaged over about 0.1 eV, so beside a steep edge they take in its tail.", "The rest of the states lies in shells that aren't named, such as most elements' outer s, or in no orbital, as between the atoms. Most metals' empty p shells aren't projected on, so their neighbours' counts and shares take in part of that weight.", "The empty d shell of Ba is projected on for the shares, and not for the counts.", "The d shell of Ba is wide enough to take in part of the neighbours' states, so its weight at the Fermi level can be too high.", "These states are calculated without spin–orbit coupling, which would split Ba 5p and In 5p."], "caution": "The crystal's structure or ground state is in some doubt; see the notes after the results.", "values": {"filled_shells": {"Ba 5p": {"electrons_per_atom": 6.0, "centre_eV": -14.52, "lower_mark_eV": -14.9, "upper_mark_eV": -14.2}, "In 5s": {"electrons_per_atom": 1.7, "centre_eV": -4.86, "lower_mark_eV": -5.1, "upper_mark_eV": -4.2}, "In 5p": {"electrons_per_atom": 3.7, "centre_eV": -0.79, "lower_mark_eV": -2.6, "upper_mark_eV": -0.3}, "Si 3p": {"electrons_per_atom": 4.2, "centre_eV": -1.32, "lower_mark_eV": -1.9, "upper_mark_eV": -0.6}}, "states_at_the_fermi_level_per_eV_per_atom": 0.36, "mean_states_per_eV_per_atom_in_ranges_from_the_fermi_level": {"−1.5 to 0 eV": 0.91, "−0.3 to 0 eV": 0.55, "0 to 0.3 eV": 0.58, "0 to 1.5 eV": 1.21}, "shares_at_the_fermi_level_percent": {"Ba 5d": 65, "In 5p": 17, "Si 3p": 4, "In 5s": 1, "the rest": 12}, "states_at_the_fermi_level_per_eV_per_atom_of_its_element": {"Ba 5d": 0.32, "In 5s": 0.017, "In 5p": 0.35, "Si 3p": 0.17}}, "structure": {"cell": {"a": 21.23, "b": 5.98, "c": 8.246, "beta": 108.61}, "sites": [["Ba", "4i", 0.0963, 0, 0.4181], ["Ba", "4i", 0.1568, 0, 0.9484], ["Ba", "4i", 0.29, 0, 0.7036], ["Ba", "4i", 0.4757, 0, 0.2022], ["In", "4i", 0.319, 0, 0.3014], ["Si", "2a", 0, 0, 0]], "relaxed_in": "r²SCAN", "starting_structure": "a calculated one from the Alexandria database"}, "ground_state": {"method": "r²SCAN", "program": "our DFT code", "energy_above_hull_meV_per_atom": 30, "magnetic_order": "ferromagnetic", "kind_of_order_is_decided_in_this_method": false}, "notes_on_the_results": {"notes": ["Within 1.5 eV of the Fermi level the density of states, per eV and atom and averaged over about 0.1 eV, is highest (1.66) at +1.25 eV. Within 1.5 eV of the Fermi level it is lowest (0.36) at the Fermi level.", "The remaining notes are on the crystal's structure and ground state.", "The magnetic order is undecided, since a rougher run with opposed spins, which are slight within the atomic spheres, ended near or below parallel spins and wasn't followed up. DFT often gives a metal weak moments that the real one lacks, so this one's may not be real."]}, "run_times": {"this_property": ["Our DFT code, r²SCAN single point with density of states, 4 runs (11 atoms, 180 k-points, 1,296-point k-mesh for the density of states, spin-polarised): 3.8 to 11 min each on 16 vCPUs (AMD EPYC), summing to 28 min.", "Of these, the runs added for the analysis of the shells (methods run: r²SCAN) used 3.3 vCPU-hours.", "Of these, the runs added for the analysis of the Fermi level (methods run: r²SCAN) used 4.1 vCPU-hours.", "A calculation may also rest on runs that weren't added for it."]}}